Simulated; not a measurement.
{"formula": "CoCrSbO6", "space_group": "P4_2nm", "property": "relaxed structure and formation energy", "method": {"name": "r²SCAN+U (U = 2.3 eV on Co and 1 eV on Cr)", "program": "dft", "known_error": "On oxides and halides with a U in our tests, it missed measured formation enthalpies by 0.03 eV per atom and volumes by 1% on average. Its competing phases and elements may have used any of our builds. Put on one zero, their energies agreed within 0.13 meV per atom in nine of ten, but about one magnetic run in fifty ended in another state."}, "notes": ["A learned potential took the relaxation's first steps, and DFT finished it. No distortion of lower symmetry was looked for, except any that an order of spins or orbitals brings, so the crystal may be unstable against one.", "The values with spin–orbit coupling rest on a further run, with no atom moved and the spins started along c. All the others leave it out.", "The hull is built from a list of measured and predicted phases of these elements, in the same method. Most of those were relaxed by a learned potential and then loosely by DFT, which in a few left the potential's cell as it was.", "The energies of the metals with a U, and of O₂, F₂ and Cl₂, each have a shift that is fitted to measured formation enthalpies.", "A label such as O1 counts that element's sites, in the structure's order.", "The formation energy is relative to Co's fitted energy, Cr's fitted energy, rhombohedral Sb and O₂'s fitted energy.", "Our list of phases has no other structure of this formula, so none was compared.", "Its gap is called direct or indirect in the zone of the magnetic cell, which is twice as large as the crystal's primitive cell and folds its bands.", "r²SCAN+U can choose the wrong magnetic order, or give one to a crystal that really has none."], "caution": "Some of these results are doubtful; see the notes after them.", "structure": {"cell": {"a": 4.482, "c": 8.942}, "sites": [["Co", "2a", 0, 0, 0], ["Cr", "2a", 0, 0, 0.3331], ["Sb", "2a", 0, 0, 0.6657], ["O", "4c", 0.1886, 0.1886, 0.1666], ["O", "4c", 0.1995, 0.1995, 0.8372], ["O", "4c", 0.1979, 0.1979, 0.4956]], "relaxed_in": "r²SCAN+U (U = 2.3 eV on Co and 1 eV on Cr)", "before_relaxation": {"source": "a calculated one from the Alexandria database", "space_group": "P4_2nm", "cell": {"a": 4.533, "c": 9.061}, "sites": [["Co", "2a", 0, 0, 0], ["Cr", "2a", 0, 0, 0.3331], ["Sb", "2a", 0, 0, 0.6658], ["O", "4c", 0.1877, 0.1877, 0.1654], ["O", "4c", 0.1971, 0.1971, 0.8382], ["O", "4c", 0.1994, 0.1994, 0.4962]]}}, "values": {"formation_energy_eV_per_atom": -1.64, "energy_above_hull_meV_per_atom": 54, "band_gap_eV": 0.72, "gap_is_direct": false, "least_direct_gap_eV": 0.8, "density_g_per_cm3": 6.08, "volume_Å3_per_atom": 9.98, "magnetic_order": "antiferromagnetic", "kind_of_order_is_decided_in_this_method": true, "net_moment_μB_per_formula_unit": 0.0, "formation_energy_with_spin_orbit_eV_per_atom": -1.636, "band_gap_with_spin_orbit_eV": 0.72, "dimensions_of_bonding": 3, "is_polar": true, "nearest_neighbours_Å": {"Co–O": 1.91, "Cr–O": 1.91, "Sb–O": 1.97}, "neighbours": {"Co": "6 O (2 at 1.91, 2 at 1.92 and 2 at 1.93 Å) [CoO₆ octahedron, angles 78 to 100°]", "Cr": "6 O (4 at 1.91 and 2 at 1.92 Å) [CrO₆ octahedron, angles 78 to 100°]", "Sb": "6 O (4 at 1.97 and 2 at 1.99 Å) [SbO₆ octahedron, angles 79 to 101°]", "O1": "1 Cr at 1.91 Å, 1 Co at 1.91 Å and 1 Sb at 1.97 Å", "O2": "1 Cr at 1.91 Å, 1 Co at 1.93 Å and 1 Sb at 1.99 Å", "O3": "1 Co at 1.92 Å, 1 Cr at 1.92 Å and 1 Sb at 1.97 Å"}, "shortest_distances_of_other_pairs_Å": {"Cr–Sb": 2.97, "Co–Cr": 2.98, "Co–Sb": 2.99}, "lowest_mixture_of_other_formulas": [{"formula": "CoCrO4", "space_group": "Cmcm", "share_of_atoms": 0.444, "formation_energy_eV_per_atom": -1.587, "structure_is_from": "the Materials Project"}, {"formula": "CoSb2O6", "space_group": "P4_2/mnm", "share_of_atoms": 0.333, "formation_energy_eV_per_atom": -1.635, "structure_is_from": "the Materials Project"}, {"formula": "CrSbO4", "space_group": "I4_1md", "share_of_atoms": 0.222, "formation_energy_eV_per_atom": -1.996, "structure_is_by_analogy": true}], "energy_above_that_mixture_meV_per_atom": 54}, "notes_on_the_results": {"notes": ["Through its 6 O, Co shares edges with 1 Cr and 1 Sb, and corners with 4 Cr and 4 Sb. Through its 6 O, Cr shares edges with 1 Co and 1 Sb, and corners with 4 Co and 4 Sb. Through its 6 O, Sb shares edges with 1 Co and 1 Cr, and corners with 4 Co and 4 Cr.", "Occupations of the d shells' natural orbitals, out of 1 for each spin, with U = 2.3 eV on Co and 1 eV on Cr: Co, 0.99 × 2, 0.98, 0.32, 0.30 in both spins; Cr, majority 0.97 × 2, 0.41, 0.38, 0.37 and minority 0.31 × 2, 0.20, 0.15, 0.09.", "The electrons with a U may settle in several states, and this is the lowest that a search found in this cell. The orbitals with a U have less symmetry than the starting structure, and the atoms were free to follow.", "In our tests on oxides of tetravalent or pentavalent Cr, so narrow a gap in r²SCAN with a U was typically a quarter of HSE06's. So it may be several times too narrow, though the only one that we could set against measurement was too wide."]}, "run_times": {"relaxation_and_ground_state": ["The learned potential PET-OMat, first guess at the structure, which DFT may not use (18 atoms): 12 s on 4 vCPUs (AMD EPYC).", "r²SCAN+U single point, 13 runs: from 11 s (18 atoms, 64 k-points, light settings) to 77 s (18 atoms, 75 k-points, spin-polarised) on 4 vCPUs (AMD EPYC), summing to 6.7 min.", "r²SCAN+U single point, 10 runs (spin-polarised): from 13 s to 26 s (both of those: 36 atoms, 32 k-points, light settings) on 16 vCPUs (AMD EPYC), summing to 3.3 min.", "r²SCAN+U search for the lowest filling of the orbitals, 3 runs (spin-polarised, light settings): from 46 s (36 atoms, 9 k-points) to 6.0 min (18 atoms, 18 k-points) on 4 vCPUs (AMD EPYC), summing to 9.2 min.", "r²SCAN+U relaxation, 6 runs (spin-polarised): from 17 s (18 atoms, 288 k-points, 2 steps) to 2.9 min (36 atoms, 144 k-points, 5 steps) on 16 vCPUs (AMD EPYC), summing to 5.2 min.", "r²SCAN+U single point with band energies, 4 runs (36 atoms, spin-polarised): from 30 s (32 k-points, bands at 13 k-points) to 58 s (144 k-points, bands at 30 k-points) on 16 vCPUs (AMD EPYC), summing to 3.1 min.", "r²SCAN+U+SOC single point with band energies (36 atoms, 32 k-points, bands at 13 k-points): 55 s on 16 vCPUs (Intel Xeon).", "Together these used 4.4 vCPU-hours."]}}